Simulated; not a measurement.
{"formula": "SrIrPt", "space_group": "Imma", "property": "plasma frequency and Fermi velocity", "method": {"name": "r²SCAN", "program": "The DFT code and BoltzTraP2 26.3.1", "known_error": "In our tests on 28 metals, its plasma frequencies missed the measured ones by 13% in the median and were mostly too high, most of all in the magnets Fe and FeSn, at 1.7 and 2.6 times the measured."}, "notes": ["BoltzTraP2 interpolated the bands from 729 irreducible k-points. The sums over the Fermi surface are at 300 K, without spin–orbit coupling. The plasma frequency is Drude's, unscreened. All electrons are taken to have one mean free path λ, which isn't calculated. Correlations that make electrons heavier are left out.", "These are the figures of the magnetic order that is given, and can change much with that order."], "caution": "The crystal's structure or ground state is in some doubt; see the notes after the results.", "structure": {"cell": {"a": 5.369, "b": 5.525, "c": 7.844}, "sites": [["Sr", "4e", 0, 0.25, 0.6229], ["Ir", "4c", 0.25, 0.25, 0.25], ["Pt", "4a", 0, 0, 0]], "relaxed_in": "r²SCAN", "starting_structure": "a calculated one from the Alexandria database"}, "values": {"plasma_frequency_eV": 4.01, "rms_fermi_velocity_1e5_m_per_s": 4.94, "resistivity_times_mean_free_path_1e-16_ohm_m2": 16.8, "lowest_plasma_frequency_eV": 3.49, "highest_plasma_frequency_eV": 4.75, "resistivity_times_mean_free_path_along_best_axis_1e-16_ohm_m2": 12.2, "resistivity_times_mean_free_path_along_worst_axis_1e-16_ohm_m2": 22.2, "spin_polarisation_of_current_percent": -1}, "ground_state": {"method": "r²SCAN", "program": "dft", "energy_above_hull_meV_per_atom": 23, "magnetic_order": "ferromagnetic", "kind_of_order_is_decided_in_this_method": false}, "notes_on_the_results": {"notes": ["The plasma frequency is 4.75 eV along a, 3.66 along b and 3.49 along c, with a root mean square of 4.01.", "The resistivity times λ is 12.2 × 10⁻¹⁶ Ω m² along a, 19.4 along b and 22.2 along c, with a harmonic mean of 16.8.", "The mean plasma frequency is 2.82 eV for the majority spin and 2.85 eV for the minority spin, which add in squares. In these sums the two spins have 0.24 and 0.25 states per eV and atom, with root-mean-square velocities of 4.96 and 4.93 × 10⁵ m/s. With one relaxation time, the current's spin polarisation is 1%, in favour of the minority spin.", "The remaining notes are on the crystal's structure and ground state.", "The magnetic order is undecided, since the lowest states are too close to rank with confidence. DFT often gives a metal weak moments that the real one lacks, so this one's may not be real.", "The moments vanish in a run with spin–orbit coupling, so the magnetic order that is given may exist only without it."]}, "run_times": {"this_property": ["r²SCAN single point with band energies, 5 runs (6 atoms, 9×9×9 k-mesh, spin-polarised): from 14 s (bands at 110 k-points) to 23 s (bands at 729 k-points) on 16 vCPUs (AMD EPYC), summing to 94 s.", "BoltzTraP2, band interpolation and Boltzmann transport, 3 runs (6 atoms, 14 bands): from 10 s (110 irreducible k-points) to 13 s (729 irreducible k-points) on 4 vCPUs (Intel Xeon), summing to 36 s.", "Together these used 27 vCPU-minutes."]}}